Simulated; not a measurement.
{"formula": "ZrRhIn", "space_group": "P-62m", "property": "optical response and colour of a metal", "method": {"name": "r²SCAN", "program": "dft", "known_error": "In our tests on 21 metals, its reflectance near 633 nm missed the measured one by 4 percentage points in the median, but by 19 to 28 in copper, TiN and AuAl₂, and in an earlier test by 38 in VN."}, "notes": ["The spectrum is that of independent particles, without local fields or spin–orbit coupling. The free electrons' damping isn't calculated, but taken as 0.1 eV. The transitions between bands are smeared by 0.1 eV, and their lifetimes, which would smooth peaks and dips, are left out.", "A reflectance is a flat surface's at normal incidence, and the colour is that of its mirror reflection in daylight. They and ε are means over polarisations. The film is free-standing and has that mean ε, and the sunlight is AM1.5G. The sphere is far smaller than the wavelength, and a value for a range is a mean over photon energy.", "The lowest plasmon is taken as the first energy at which ε₁ rises through zero with an ε₂ under 2, or under 5 if that zero is sharp. The strongest peak of energy loss can lie far higher. Over 8 eV ε₁ often grazes zero, so the plasmon can be many eV wide, and another zero could have counted. Its energy hasn't been tested against measurement."], "values": {"unscreened_plasma_energy_of_free_electrons_eV": 2.56, "least_unscreened_plasma_energy_over_polarisations_eV": 2.07, "polarisation_of_plasmon_and_onset": "along c", "lowest_plasmon_eV": 13.51, "interband_onset_eV": null, "reflectance_percent": {"450 nm": 53, "550 nm": 54, "633 nm": 53, "650 nm": 53}, "permittivity_at_633_nm": {"ε1": 12, "ε2": 26}, "interband_ε2": {"0.5 eV": 59, "0.75 eV": 41, "1 eV": 22, "1.25 eV": 12, "1.5 eV": 14, "2 eV": 26, "3 eV": 17, "5 eV": 9.3}, "colour_CIELAB": {"L*": 78, "a*": -1, "b*": 0, "C*": 1}, "sunlight_absorbed_by_an_opaque_piece_percent": 47, "daylight_through_a_10_nm_film_percent": 17, "width_of_hyperbolic_range_eV": 0.0, "absorption_of_a_small_sphere_in_water_um2_per_um3": {"400 to 700 nm": 11, "700 to 1350 nm": 5.1}, "mean_interband_ε2_from_800_to_2500_nm": 27}, "structure": {"cell": {"a": 7.611, "c": 3.376}, "sites": [["Zr", "3f", 0.395, 0, 0], ["Rh", "1a", 0, 0, 0], ["Rh", "2d", "1/3", "2/3", 0.5], ["In", "3g", 0.7258, 0, 0.5]], "relaxed_in": "r²SCAN", "starting_structure": "a calculated one from the Alexandria database"}, "ground_state": {"method": "r²SCAN", "program": "dft", "energy_above_hull_meV_per_atom": 28, "magnetic_order": "none"}, "notes_on_the_results": {"notes": ["The free electrons' plasma energy is 2.56 eV (2.1 across c and 3.3 along c). The plasmon is given for light polarised along c, where the crystal conducts best. That polarisation's ε₁ first rises through zero at 1.27 eV, but with an ε₂ of 7.9 that is too damped to count as a plasmon. The lowest zero that is sharp, or has little loss, is the plasmon at 13.51 eV.", "Up to 8 eV, the mean ε₂ of the transitions between bands has a local peak of 26 at 2.1 eV. For light polarised along c, the ε₂ of the transitions between bands is already over 1 at 0.3 eV, the lowest energy that is looked at, so no onset is given. A clear window, in which it stays under 1 just above the plasmon, is looked for only where the plasmon lies under 5 eV.", "At 633 nm, depending on the polarisation, it reflects 55% across c and 49% along c, a contrast of 6 points.", "Between 0.5 and 5 eV, a small sphere of it in water absorbs with its most prominent peak at 1.23 eV, where its cross-section for each volume is 8.6 μm² per μm³ and ε is −2.3 + 8.5i for the polarisation that absorbs most. By 5 eV that cross-section has risen further, to 56. The sphere's plasmon needs ε₁ near −3.5 and a small ε₂.", "From 0.3 eV, the lowest energy that is looked at, to 1.26 eV, ε₁ is negative for one polarisation and positive for another, and that is the widest of several such stretches. But to count as hyperbolic it has to be larger in size than ε₂ in both, and no such range is 0.05 eV wide. Within that stretch it comes nearest at 1.20 eV, where ε is 7.3 + 15i across c and −4.0 + 9.2i along c."]}, "run_times": {"this_property": ["r²SCAN single point with independent-particle optics (9 atoms, 468 k-points, 144 bands, k·p interpolation between the k-points): 89 s on 4 vCPUs (AMD EPYC)."]}}